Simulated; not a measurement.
{"formula": "Ga4TiO8", "space_group": "C2/m", "property": "lattice thermal conductivity", "of": {"temperature_K": 600}, "method": {"name": "the phonons' Boltzmann equation with three-phonon, four-phonon and isotope scattering, and wave-like tunnelling between branches, on forces from r²SCAN", "program": "The DFT code, phono3py 4.13 and FourPhonon 1.3, with our own scripts for the force constants", "known_error": "In our test of r²SCAN near 300 K on 7 crystals with such strongly damped phonons, it was typically a factor of 1.4 from the measured value, and mostly too low."}, "notes": ["The crystal is taken as perfectly ordered, and any mixing of its elements on one kind of site, as in a solid solution, would usually lower the conductivity, and greatly if their masses differ widely.", "The conductivity is a mean over directions, for the perfect lattice as it is at 0 K, whether or not that survives to this temperature.", "The force constants were fitted to the forces in 108 randomly displaced supercells, with Born charges found by perturbation theory with r²SCAN.", "The strongest bonds set the cubic forces' share, which says little of a loosely held atom.", "The carriers' medians are weighted by the heat that each mode carries, and that of the free path needn't be the product of the other two. These medians follow whichever modes still carry the heat, so more scattering can raise them.", "The carriers' speed along a direction is only its part that way, and the figures that name no direction are of the mean.", "Branches are counted from the lowest at each wavevector.", "The phonons' mesh has 850 wavevectors, and a listed mode's share of the heat is that of all its equivalent wavevectors together. The modes nearest Γ also stand for the longer waves that the mesh misses, so their shares, and those of the lowest frequencies, depend on the mesh. The four-phonon rates are sampled at random, so the lifetime and share of a mode that is scattered mostly that way can be far off.", "Tunnelling between branches is in the conductivity, and is left out of the shares of the heat and of the medians.", "The grains' walls are taken to scatter every phonon. The values by axis within one grain have the bulk crystal's tunnelling.", "Wavevectors q are in the reciprocal axes of the conventional cell.", "The remaining notes are on the crystal's structure and ground state.", "The gap in r²SCAN is typically 20 to 30% too narrow, by our tests."], "caution": "Some of these results are doubtful; see the notes after them.", "structure": {"cell": {"a": 12.234, "b": 3.023, "c": 9.495, "beta": 124.29}, "sites": [["Ga", "4i", 0.2402, 0, 0.6362], ["Ga", "4i", 0.4642, 0, 0.2877], ["Ti", "2a", 0, 0, 0], ["O", "4i", 0.1076, 0, 0.6891], ["O", "4i", 0.1657, 0, 0.2202], ["O", "4i", 0.3547, 0, 0.5406], ["O", "4i", 0.4428, 0, 0.0794]], "relaxed_in": "r²SCAN", "starting_structure": "a calculated one from the Materials Project"}, "values": {"conductivity_W_per_m_K": 4.8, "conductivity_by_axis_W_per_m_K": {"a": 2.6, "b": 8.1, "c": 3.4}, "principal_conductivities_W_per_m_K": [2.6, 3.7, 8.1], "isotopically_pure_conductivity_W_per_m_K": 4.8, "conductivity_in_100_nm_grains_W_per_m_K": 4.0, "conductivity_by_axis_within_one_100_nm_grain_W_per_m_K": {"a": 2.2, "b": 6.7, "c": 2.8}, "frequency_below_which_heat_is_carried_in_100_nm_grains_cm-1": {"50%": 113, "90%": 290}, "percent_of_heat_by_the_lowest_three_branches_in_100_nm_grains": 52, "lattice_thermal_diffusivity_mm2_per_s": 1.4, "isochoric_heat_capacity_MJ_per_m3_K": 3.4, "heat_carriers": {"median_free_path_nm": 11, "median_speed_km_per_s": 3.6, "median_lifetime_ps": 2.8, "percent_of_heat_capacity_that_carries_half_the_heat": 1.2}, "heat_carriers_along_the_best_direction": {"median_speed_km_per_s": 3.0, "median_lifetime_ps": 2.3, "percent_of_heat_capacity_that_carries_half_the_heat": 1.4}, "heat_carriers_along_the_worst_direction": {"median_speed_km_per_s": 2.2, "median_lifetime_ps": 3.4, "percent_of_heat_capacity_that_carries_half_the_heat": 0.38}, "frequency_below_which_heat_is_carried_cm-1": {"50%": 94, "90%": 252}, "percent_of_heat_by_frequency_cm-1": {"0 to 50": 21, "50 to 100": 32, "100 to 150": 20, "150 to 200": 12, "200 to 250": 6, "250 to 300": 3, "300 to 350": 2, "350 to 400": 1, "over 400": 4}, "percent_of_heat_by_branch": {"1": 20, "2": 26, "3": 15, "4": 5, "5": 4, "6": 5, "7 to 39": 26}, "modes_that_carry_the_most_heat": [{"branch": 2, "at": "q = (0, 1/17, 0)", "equivalent_wavevectors": 2, "frequency_cm-1": 28, "speed_km_per_s": 4.3, "lifetime_ps": 81, "percent_of_heat": 4.6}, {"branch": 3, "at": "q = (1/5, 1/17, 0)", "equivalent_wavevectors": 4, "frequency_cm-1": 68, "speed_km_per_s": 7.6, "lifetime_ps": 7.1, "percent_of_heat": 2.1}, {"branch": 3, "at": "q = (1/5, 0, 0)", "equivalent_wavevectors": 2, "frequency_cm-1": 40, "speed_km_per_s": 6.2, "lifetime_ps": 17, "percent_of_heat": 1.9}, {"branch": 3, "at": "q = (0, 1/17, 0)", "equivalent_wavevectors": 2, "frequency_cm-1": 55, "speed_km_per_s": 8.3, "lifetime_ps": 8.2, "percent_of_heat": 1.7}, {"branch": 1, "at": "q = (1/5, 0, −1/5)", "equivalent_wavevectors": 2, "frequency_cm-1": 26, "speed_km_per_s": 3.7, "lifetime_ps": 32, "percent_of_heat": 1.4}, {"branch": 2, "at": "q = (1/5, 0, 0)", "equivalent_wavevectors": 2, "frequency_cm-1": 25, "speed_km_per_s": 3.8, "lifetime_ps": 31, "percent_of_heat": 1.4}, {"branch": 2, "at": "q = (0, 1/17, 1/5)", "equivalent_wavevectors": 4, "frequency_cm-1": 51, "speed_km_per_s": 4.6, "lifetime_ps": 11, "percent_of_heat": 1.3}, {"branch": 1, "at": "q = (1/5, 1/17, 0)", "equivalent_wavevectors": 4, "frequency_cm-1": 34, "speed_km_per_s": 3.7, "lifetime_ps": 16, "percent_of_heat": 1.2}], "heat_capacity_weighted_anharmonic_linewidth_percent_of_frequency": 5.4, "cubic_forces_at_classical_thermal_displacements_percent_of_harmonic": 21, "four_phonon_percent_of_heat_carrying_phonons_scattering": 17, "tunnelling_percent_of_conductivity": 17}, "ground_state": {"method": "r²SCAN", "program": "dft", "energy_above_hull_meV_per_atom": 5, "magnetic_order": "none"}, "notes_on_the_results": {"notes": ["The direction of the lowest principal value lies 2° from a.", "The conductivity would be 25% higher without four-phonon scattering, and 2% lower in the relaxation-time approximation.", "Our own correction for the longest sound waves, which phono3py's mesh samples poorly, gives 9% of the conductivity.", "Tunnelling isn't calculated again for the mean values without four-phonon scattering, with one isotope of each element and in grains, but is held at 0.80 W/(m K).", "By the fitted force constants, the lowest optical mode at Γ is 78 cm⁻¹, moving the atoms mostly along b, with 87% of its kinetic energy on Ti; and the lowest mode of the waves that double the cell, at q = (1, 0, 1/2), is 63 cm⁻¹, moving the atoms mostly along b, with 93% of its kinetic energy on Ti.", "At 600 K its phonons are strongly damped. Heat then also shifts their frequencies, which is left out, and can change the value by a third or more.", "A separate calculation of its harmonic spectrum, by frozen waves, found no imaginary mode at its own wavevectors."]}, "run_times": {"this_property": ["Drawing of randomly displaced supercells: 2 s on 4 vCPUs (AMD EPYC).", "r²SCAN single point, 46 runs: from 9 s (39 atoms, 18 k-points) to 20 s (65 atoms, 12 k-points) on 16 vCPUs (AMD EPYC), summing to 9.2 min.", "r²SCAN single point, 66 runs: from 11 s (39 atoms, 2×2×2 k-mesh) to 34 s (52 atoms, 2×2×2 k-mesh) on 4 vCPUs (AMD EPYC), summing to 22 min.", "r²SCAN DFPT permittivity and Born charges with their ground state (13 atoms, 81 k-points, further k-points of its own for the field's response): 17 s on 16 vCPUs (AMD EPYC).", "phono3py and FourPhonon, phonon Boltzmann transport with three-phonon scattering and randomly sampled four-phonon processes, after a fit of force constants to given forces (13 atoms, 850 three-phonon q-points): 6.0 min on 16 vCPUs (Intel Xeon).", "Together these used 5.6 vCPU-hours."]}}